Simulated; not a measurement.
{"formula": "Sr3PtIn3Ge2", "space_group": "P-62m", "property": "orbital make-up of the electronic states", "method": {"name": "r²SCAN, with Löwdin's projections of the states", "program": "our DFT code", "known_error": "In our tests on 61 crystals, our DFT code and VASP agreed within 0.05 eV on a centre and 1 point on a share nine times in ten, but another choice of orbitals often changes a share by 10 to 60% of itself, and typically moves a centre by 0.1 eV, or by 0.3 for an early metal's d and 0.7 for a metal's p."}, "notes": ["Our DFT code projects the states on free atoms' orbitals, made orthogonal by Löwdin's method, and our own script averages over energy, so counts and shares are approximate.", "A shell's centre is the mean energy of the middle 80% of its filled states, over all its element's atoms, and its marks are the means around their 10% and 90% points. Its count includes its share of the bonds, so a formally empty shell has one too.", "Energies are from the Fermi level, and states are counted down to −12 eV, or −17 for In 5s, In 5p, Ge 4s and Ge 4p. A shell may have gaps between its marks, so its centre is a mean and needn't be a level. Weight in a distant band can pull a mark far out, and the centre too.", "Densities of states are of both spins, and are converged to about 5%, except beside narrow peaks and in dips. Those at the Fermi level are averaged over about 0.1 eV, so beside a steep edge they take in its tail.", "The rest of the states lies in shells that aren't named, such as most elements' outer s, or in no orbital, as between the atoms. Most metals' empty p shells aren't projected on, so their neighbours' counts and shares take in part of that weight.", "The empty d shell of Sr is projected on for the shares, and not for the counts.", "The d shell of Sr is wide enough to take in part of the neighbours' states, so its weight at the Fermi level can be too high.", "These states are calculated without spin–orbit coupling, which would split In 5p and Pt 5d."], "values": {"filled_shells": {"Pt 5d": {"electrons_per_atom": 9.1, "centre_eV": -2.84, "lower_mark_eV": -3.9, "upper_mark_eV": -2.0}, "In 5s": {"electrons_per_atom": 1.3, "centre_eV": -5.48, "lower_mark_eV": -8.4, "upper_mark_eV": -1.7}, "In 5p": {"electrons_per_atom": 2.3, "centre_eV": -2.66, "lower_mark_eV": -7.3, "upper_mark_eV": -0.3}, "Ge 4s": {"electrons_per_atom": 1.5, "centre_eV": -7.92, "lower_mark_eV": -8.9, "upper_mark_eV": -4.1}, "Ge 4p": {"electrons_per_atom": 3.5, "centre_eV": -1.63, "lower_mark_eV": -4.4, "upper_mark_eV": -0.5}}, "states_at_the_fermi_level_per_eV_per_atom": 0.34, "mean_states_per_eV_per_atom_in_ranges_from_the_fermi_level": {"−1.5 to 0 eV": 0.59, "−0.3 to 0 eV": 0.6, "0 to 0.3 eV": 0.24, "0 to 1.5 eV": 0.27}, "shares_at_the_fermi_level_percent": {"In 5p": 34, "Sr 4d": 26, "Ge 4p": 24, "In 5s": 5, "Pt 5d": 4, "the rest": 6}, "states_at_the_fermi_level_per_eV_per_atom_of_its_element": {"Sr 4d": 0.26, "Pt 5d": 0.13, "In 5s": 0.054, "In 5p": 0.35, "Ge 4s": 0.006, "Ge 4p": 0.37}}, "structure": {"cell": {"a": 7.558, "c": 4.606}, "sites": [["Sr", "3f", 0.4166, 0, 0], ["Pt", "1a", 0, 0, 0], ["In", "3g", 0.7621, 0, 0.5], ["Ge", "2d", "1/3", "2/3", 0.5]], "relaxed_in": "r²SCAN", "starting_structure": "a calculated one from the Alexandria database"}, "ground_state": {"method": "r²SCAN", "program": "our DFT code", "energy_above_hull_meV_per_atom": 39, "magnetic_order": "none"}, "notes_on_the_results": {"notes": ["Within 1.5 eV of the Fermi level the density of states, per eV and atom and averaged over about 0.1 eV, is highest (0.69) at the lower end of that range. Within 1.5 eV of the Fermi level it is lowest (0.16) at +0.70 eV."]}, "run_times": {"this_property": ["Our DFT code, r²SCAN single point with density of states, 2 runs (9 atoms, 288 k-points, 1,400-point k-mesh for the density of states): 23 to 25 s each on 16 vCPUs (AMD EPYC).", "Of these, the runs added for the analysis of the shells (methods run: r²SCAN) used 6.1 vCPU-minutes.", "Of these, the runs added for the analysis of the Fermi level (methods run: r²SCAN) used 6.7 vCPU-minutes.", "A calculation may also rest on runs that weren't added for it."]}}